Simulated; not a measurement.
{"formula": "La2Au3Al4Si", "space_group": "P-4m2", "property": "Bader charges", "method": {"name": "r²SCAN, with Bader's analysis of the density", "program": "our DFT code", "known_error": "In our tests on over 100 crystals, our DFT code's and VASP's mean charges of an element differed by 0.01 e in the median, and by about 0.3 e at most, in perchlorates, where our DFT code's match a calculation with all the electrons."}, "notes": ["Sites are numbered by element in the order of the structure's list, and are given only where an element's atoms differ by 0.05 e or more.", "A Bader charge is not an oxidation state: in a salt it's usually smaller, and in an alloy it also counts how the atoms share the space.", "Our own script averages the atoms' charges, and gives any maximum of the density on a bond between two like atoms of a non-metal or metalloid to those atoms.", "Electrons between the atoms, as in an electride, count as an atom's unless the density has a maximum there.", "The values leave out spin–orbit coupling."], "structure": {"cell": {"a": 4.427, "c": 10.438}, "sites": [["La", "2g", 0, 0.5, 0.2454], ["Au", "1a", 0, 0, 0], ["Au", "2g", 0, 0.5, 0.6298], ["Al", "1c", 0.5, 0.5, 0.5], ["Al", "1d", 0, 0, 0.5], ["Al", "2g", 0, 0.5, 0.8702], ["Si", "1b", 0.5, 0.5, 0]], "relaxed_in": "r²SCAN", "starting_structure": "a calculated one from the Alexandria database"}, "values": {"mean_charges_e": {"La": 1.55, "Au": -2.68, "Al": 1.6, "Si": -1.45}, "charges_of_unlike_sites_e": {"Au1": -2.08, "Au2": -2.99}, "mean_basin_volumes_Å3": {"La": 22.3, "Au": 33.0, "Al": 9.0, "Si": 25.4}}, "ground_state": {"method": "r²SCAN", "program": "our DFT code", "energy_above_hull_meV_per_atom": 28, "magnetic_order": "none"}, "run_times": {"this_property": ["Our DFT code, r²SCAN single point with Bader charges (10 atoms, 432 k-points): 52 s on 4 vCPUs (AMD EPYC)."]}}